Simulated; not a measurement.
{"formula": "C11H7ClFN3O", "space_group": "Cc", "property": "Bader charges", "method": {"name": "r²SCAN+rVV10, with Bader's analysis of the density", "program": "our DFT code", "known_error": "In our tests on over 100 crystals, our DFT code's and VASP's mean charges of an element differed by 0.01 e in the median, and by about 0.3 e at most, in perchlorates, where our DFT code's match a calculation with all the electrons."}, "notes": ["Sites are numbered by element in the order of the structure's list, and are given only where an element's atoms differ by 0.05 e or more.", "A Bader charge is not an oxidation state: in a salt it's usually smaller, and in an alloy it also counts how the atoms share the space.", "Our own script averages the atoms' charges, and gives any maximum of the density on a bond between two like atoms of a non-metal or metalloid to those atoms.", "The remaining notes are on the crystal's structure and ground state.", "In a crystal of molecules, the gap in r²SCAN+rVV10 was typically 35 to 45% narrower than by G₀W₀ in our tests."], "structure": {"cell": {"a": 18.571, "b": 3.741, "c": 14.762, "beta": 100.84}, "sites": [["C", "4a", 0, -0.0003, 0], ["C", "4a", 0.0082, 0.0204, 0.3487], ["C", "4a", 0.1623, 0.3999, 0.0653], ["C", "4a", 0.1696, 0.3388, 0.1587], ["C", "4a", 0.2175, 0.2773, 0.0222], ["C", "4a", 0.2294, 0.1641, 0.2092], ["C", "4a", 0.2794, 0.0965, 0.0699], ["C", "4a", 0.2841, 0.0427, 0.1647], ["C", "4a", 0.3954, 0.2007, 0.553], ["C", "4a", 0.4343, 0.3131, 0.4775], ["C", "4a", 0.4421, 0.3339, 0.3259], ["H", "4a", 0.0223, 0.0659, 0.5715], ["H", "4a", 0.0376, 0.1044, 0.2954], ["H", "4a", 0.1164, 0.4547, 0.5258], ["H", "4a", 0.2333, 0.1205, 0.2823], ["H", "4a", 0.3304, 0.1027, 0.7025], ["H", "4a", 0.32, 0.0032, 0.9512], ["H", "4a", 0.4198, 0.2699, 0.2546], ["O", "4a", 0.4208, 0.2657, 0.6341], ["N", "4a", 0.0369, 0.1053, 0.4356], ["N", "4a", 0.3315, 0.0262, 0.5209], ["N", "4a", 0.405, 0.2308, 0.3901], ["Cl", "4a", 0.2085, 0.3572, 0.9049], ["F", "4a", 0.1161, 0.4589, 0.2018]], "relaxed_in": "r²SCAN+rVV10", "starting_structure": "a measured one from the Crystallography Open Database"}, "values": {"mean_charges_e": {"C": 0.44, "H": 0.17, "O": -1.22, "N": -1.3, "Cl": -0.24, "F": -0.69}, "charges_of_unlike_sites_e": {"C1": 0.57, "C2": 0.57, "C3": 0.06, "C4": 0.47, "C5": 0.06, "C6": 0.02, "C7": 0.45, "C8": 0.01, "C9": 1.54, "C10": 0.54, "C11": 0.57, "H1": 0.11, "H2": 0.11, "H3": 0.15, "H4": 0.09, "H5": 0.12, "H6": 0.47, "H7": 0.12, "N1": -1.27, "N2": -1.35, "N3": -1.28}, "mean_basin_volumes_Å3": {"C": 9.0, "H": 5.6, "O": 18.6, "N": 14.8, "Cl": 28.7, "F": 17.4}}, "ground_state": {"method": "r²SCAN+rVV10", "program": "our DFT code", "energy_above_hull_meV_per_atom": 317, "magnetic_order": "none"}, "run_times": {"this_property": ["Our DFT code, r²SCAN+rVV10 single point with Bader charges (48 atoms, 80 k-points): 19 s on 16 vCPUs (AMD EPYC)."]}}